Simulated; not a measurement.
{"formula": "Ga2AlAsSe3", "space_group": "Cm", "property": "spin–orbit splittings at the band edges", "method": {"name": "r²SCAN with spin–orbit coupling", "program": "dft", "known_error": "In our tests on 11 semiconductors with no atom heavier than tellurium, r²SCAN's split-off energies were typically 5% under the measured ones (in Carrier and Wei, arXiv:cond-mat/0403409), while its gaps are usually too narrow, and its spin splittings have had only one test against measurement (Sakano et al., arXiv:1205.3005)."}, "notes": ["The bands, and so the gap, were made self-consistent with spin–orbit coupling, with no atom moved.", "Coordinates of k are in the reciprocal axes of the conventional cell."], "caution": "The crystal's structure or ground state is in some doubt; see the notes after the results.", "values": {"r²SCAN_gap_without_the_coupling_eV": 0.88, "r²SCAN_gap_with_the_coupling_eV": 0.88, "valence_top_at": "near k = (0.89, 0, −0.17)", "conduction_bottom_at": "Γ", "valence_spin_splitting_meV": 0, "conduction_spin_splitting_meV": 0, "conduction_spin_splitting_coefficient_α_eV_Å": 0.29}, "structure": {"cell": {"a": 13.002, "b": 3.873, "c": 6.789, "beta": 99.18}, "sites": [["Ga", "2a", 0, 0, 0], ["Ga", "2a", 0.4921, 0, 0.5077], ["Al", "2a", 0.2289, 0, 0.7672], ["As", "2a", 0.4212, 0, 0.8173], ["Se", "2a", 0.1817, 0, 0.0811], ["Se", "2a", 0.681, 0, 0.548], ["Se", "2a", 0.9214, 0, 0.3102]], "relaxed_in": "r²SCAN+rVV10", "starting_structure": "a calculated one, made by putting other elements into a structure from the Materials Project or the Crystallography Open Database and relaxing it with the learned potential PET-OMat"}, "ground_state": {"method": "r²SCAN+rVV10", "program": "dft", "energy_above_hull_meV_per_atom": 28, "magnetic_order": "none"}, "notes_on_the_results": {"notes": ["Without the coupling, neither edge is a threefold level that lies clear of the other bands, so no split-off energy is given.", "Spins at the valence edge: the band's two branches lie within 1 meV of each other. The edge lies 0.173 Å⁻¹ from the zone-boundary point k = (1, 0, 0), where time reversal makes them meet, and 4.4 meV higher than the band there. That is more than the splitting, so the edge has been moved by something else, and no linear coefficient describes it.", "Spins at the conduction edge: the band's two branches lie within 1 meV of each other. Near Γ they part by 2αk, with a linear coefficient α of 0.29 eV Å across [2 0 1] and next to nothing along it. The spins circle round the point at right angles to k, in Rashba's pattern. Their component along any one axis makes up at most 51% of their squared length, with each direction of k weighted by its splitting squared. Rashba's pattern makes up 100% of the spins' squared length, with the same weights.", "The remaining notes are on the crystal's structure and ground state.", "At its size, the gap in r²SCAN+rVV10 is typically 20 to 40% too narrow, by our tests, and can be under half the real one."]}, "run_times": {"this_property": ["r²SCAN single point, 2 runs (7 atoms): 18 s (240 k-points) and 19 s (60 k-points) on 4 vCPUs.", "r²SCAN single point with band energies, 3 runs (7 atoms, 128 k-points): from 9 s (bands at 10 k-points) to 23 s (bands at 226 k-points) on 4 vCPUs, summing to 43 s.", "r²SCAN+SOC single point with band energies (7 atoms, 96 k-points, with a search for the band edges over many further k-points): 30 s on 16 vCPUs (AMD EPYC).", "Together these used 13 vCPU-minutes."]}}